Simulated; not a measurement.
{"formula": "CH3N2ORb", "space_group": "Pbca", "property": "orbital make-up of the electronic states", "method": {"name": "r²SCAN+rVV10, with Löwdin's projections of the states", "program": "our DFT code", "known_error": "In our tests on 61 crystals, our DFT code and VASP agreed within 0.05 eV on a centre and 1 point on a share nine times in ten, but another choice of orbitals often changes a share by 10 to 60% of itself, and typically moves a centre by 0.1 eV, or by 0.3 for an early metal's d and 0.7 for a metal's p."}, "notes": ["Our DFT code projects the states on free atoms' orbitals, made orthogonal by Löwdin's method, and our own script averages over energy, so counts and shares are approximate.", "A shell's centre is the mean energy of the middle 80% of its filled states, over all its element's atoms, and its marks are the means around their 10% and 90% points. Its count includes its share of the bonds, so a formally empty shell has one too.", "What a shell has below the lowest energy that is counted, as in the 2s bands of N, O and F, is left out, so its count can be short.", "Energies are from the valence-band top, and states are counted down to −12 eV, or −17 for Rb 4p. A shell may have gaps between its marks, so its centre is a mean and needn't be a level. Weight in a distant band can pull a mark far out, and the centre too.", "The shares of the highest filled and the lowest empty state are means over any states that are degenerate with them. Those within 0.3 eV can differ, since a flatter band nearby can outweigh that state.", "These states are calculated without spin–orbit coupling, which would split Rb 4p.", "The remaining notes are on the crystal's structure and ground state.", "The gap in r²SCAN+rVV10 is typically 20 to 30% too narrow, by our tests."], "caution": "Some of these results are doubtful; see the notes after them.", "values": {"filled_shells": {"Rb 4p": {"electrons_per_atom": 6.0, "centre_eV": -9.25, "lower_mark_eV": -9.6, "upper_mark_eV": -8.5}, "C 2p": {"electrons_per_atom": 1.7, "centre_eV": -5.57, "lower_mark_eV": -8.2, "upper_mark_eV": -3.9}, "O 2p": {"electrons_per_atom": 4.8, "centre_eV": -2.58, "lower_mark_eV": -6.7, "upper_mark_eV": -0.7}, "N 2p": {"electrons_per_atom": 4.2, "centre_eV": -3.7, "lower_mark_eV": -8.4, "upper_mark_eV": -0.2}, "H 1s": {"electrons_per_atom": 0.5, "centre_eV": -7.21, "lower_mark_eV": -9.1, "upper_mark_eV": -3.1}}, "shares_within_0.3_eV_of_the_valence_band_top_percent": {"N 2p": 81, "O 2p": 14, "C 2p": 2, "the rest": 3}, "shares_within_0.3_eV_of_the_conduction_band_bottom_percent": {"H 1s": 12, "N 2p": 3, "C 2p": 3, "O 2p": 1, "the rest": 82}, "shares_of_the_highest_filled_state_percent": {"N 2p": 84, "O 2p": 10, "C 2p": 2, "the rest": 3}, "shares_of_the_lowest_empty_state_percent": {"H 1s": 12, "N 2p": 2, "the rest": 85}}, "structure": {"cell": {"a": 7.14, "b": 7.24, "c": 13.843}, "sites": [["Rb", "8c", 0.1013, 0.0397, 0.1887], ["C", "8c", 0.124, 0.2054, 0.4074], ["O", "8c", 0.0284, 0.6243, 0.1188], ["N", "8c", 0.1633, 0.1991, 0.5057], ["N", "8c", 0.2296, 0.2035, 0.8456], ["H", "8c", 0.1127, 0.0858, 0.5411], ["H", "8c", 0.1601, 0.6457, 0.8813], ["H", "8c", 0.2092, 0.7455, 0.5277]], "relaxed_in": "r²SCAN+rVV10", "starting_structure": "a calculated one from the Materials Project"}, "ground_state": {"method": "r²SCAN+rVV10", "program": "our DFT code", "energy_above_hull_meV_per_atom": 17, "magnetic_order": "none"}, "notes_on_the_results": {"notes": ["The highest energy at which Rb 4p holds most of the states is −8.81 eV, with no empty range between that and the next filled states.", "The rest of the states lies in shells that aren't named, such as most elements' outer s, or in no orbital, as between the atoms. At the conduction-band bottom it is so large that the named shells are a poor description. Most metals' empty p shells aren't projected on, so their neighbours' counts and shares take in part of that weight."]}, "run_times": {"this_property": ["Our DFT code, r²SCAN+rVV10 single point with density of states (64 atoms, 48 k-points, 256-point k-mesh for the density of states): 1.7 min on 16 vCPUs (AMD EPYC)."]}}